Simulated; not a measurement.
{"material": "amorphous La₀.₈Ti₀.₂O₁.₆ on 4H-SiC", "family": "amorphous insulators on GaN and silicon carbide", "design": {"channel": "4H-SiC", "host": "La", "guest": "Ti", "share": 0.2, "nitrogen": 0}, "what": "one cell of amorphous La₀.₈Ti₀.₂O₁.₆", "formula": "La28Ti7O56", "method": "Quenched from the melt with the learned potential PET-MAD, which also gave the vibrations, and relaxed with its cell in r²SCAN (our DFT code). The gap with vibrations is from one snapshot, so its difference from the gap at rest is noisy. A gap is at Γ. It passes over one filled level for every 20 anions, and up to as many empty ones that are spread over fewer than ten atoms. The optical permittivity is from r²SCAN in VASP.", "check_against_measurements": {"summary": "Barriers for holes were compared with 18 photoemission values from three groups, mostly of simple oxides on GaN. A change of insulator within one group's values was 0.63 eV off, against 1.03 eV for predicting no change, but among the metal oxides alone it was hardly better than predicting no change. Barriers for electrons failed the same check (1.6 eV off, no better than no change), and oxynitrides, the interface's own dipole and the other properties are unchecked.", "properties": {"barrier for holes": {"bar": "missed, with an error in a change of 0.63 eV, where 0.5 was allowed and predicting no change gives 1.03", "least_change_taken_as_resolved": "0.65 eV"}}, "failed": {"barrier for electrons": "an error in a change of 1.63 eV, against a bar of 0.50 and 1.60 for predicting no change"}}, "known_limit": "Against 12 measured cases on GaN and SiC, ten of this method's conduction edges were within about 0.8 eV, as often high as low. MgO's was about 3 eV too low, and that of an oxide of Al and Ti 1.5 eV too high. So a change in the barrier for electrons between insulators was no better than predicting none.", "caveats": ["By our own rule, a cell is partly crystallised if its cations' strongest Bragg peak is over half a perfect crystal's. Glassy ones have 0.15 to 0.4 of it, and some lie between.", "The hybrid's gaps of these glasses can miss those of real films by about 2 eV either way. Silica's is 9.9 eV against a measured 8.9 (Afanas'ev and Stesmans, 2000), and MgO's barriers on GaN are 2.3 eV for holes and 0.1 for electrons, against a measured 1.2 and 2.8 (Supardan and colleagues, 2019)."], "quench_ps": 14.1, "partly_crystallised": false, "density_g_cm3": 5.814, "optical_permittivity_zz": 4.254, "gap_ev": {"r2scan": 4.059, "hse06": 5.115, "dielectric_dependent_pbe0": 5.738, "dielectric_dependent_pbe0_with_vibrations": 5.519}, "cations": {"La": {"anions_around": 6.929, "median_bond_angstrom": 2.487}, "Ti": {"anions_around": 4.571, "median_bond_angstrom": 1.86}}, "largest_force_left_ev_angstrom": 0.049, "structure_from_learned_potential": {"lattice_angstrom": [[11.342, 0.0, 0.0], [0.0, 11.342, 0.0], [0.0, 0.0, 11.342]], "sites_fractional": [["La", 0.7425, 0.2759, 0.2591], ["O", 0.8194, 0.8175, 0.0901], ["Ti", 0.4485, 0.2945, 0.1412], ["La", 0.9532, 0.9814, 0.0752], ["O", 0.6575, 0.6432, 0.5573], ["La", 0.5993, 0.5216, 0.0029], ["La", 0.9425, 0.8131, 0.5526], ["La", 0.6135, 0.8792, 0.1196], ["O", 0.1542, 0.9116, 0.1705], ["La", 0.6916, 0.168, 0.9789], ["O", 0.4249, 0.7031, 0.3686], ["O", 0.9418, 0.558, 0.3213], ["La", 0.2638, 0.3024, 0.5288], ["Ti", 0.712, 0.0055, 0.3647], ["O", 0.7977, 0.5695, 0.0621], ["O", 0.9366, 0.3048, 0.3613], ["O", 0.4444, 0.2928, 0.6852], ["La", 0.9219, 0.4189, 0.009], ["O", 0.6976, 0.1917, 0.742], ["O", 0.4217, 0.4303, 0.8865], ["La", 0.7972, 0.6767, 0.2424], ["O", 0.3001, 0.6778, 0.9949], ["La", 0.8389, 0.4501, 0.4745], ["O", 0.1357, 0.178, 0.6247], ["O", 0.0613, 0.3641, 0.8725], ["Ti", 0.0898, 0.5092, 0.3119], ["Ti", 0.0867, 0.9221, 0.3265], ["O", 0.3705, 0.1151, 0.5254], ["La", 0.0852, 0.2257, 0.2077], ["La", 0.2589, 0.656, 0.5082], ["O", 0.0231, 0.8557, 0.9203], ["La", 0.1821, 0.7593, 0.8371], ["O", 0.6984, 0.482, 0.3278], ["La", 0.3073, 0.7683, 0.1942], ["O", 0.4156, 0.9419, 0.1447], ["O", 0.0585, 0.5996, 0.9065], ["Ti", 0.7658, 0.3433, 0.7449], ["La", 0.2938, 0.0509, 0.9993], ["O", 0.2653, 0.2159, 0.8532], ["La", 0.566, 0.1501, 0.5747], ["O", 0.6789, 0.4329, 0.6476], ["O", 0.8757, 0.2491, 0.1078], ["O", 0.3136, 0.1976, 0.1445], ["O", 0.4864, 0.2734, 0.2946], ["O", 0.6108, 0.6319, 0.8092], ["O", 0.6083, 0.3284, 0.1006], ["O", 0.8414, 0.5264, 0.7981], ["O", 0.9039, 0.3198, 0.6597], ["O", 0.3083, 0.9314, 0.8158], ["O", 0.8966, 0.6058, 0.5906], ["La", 0.0457, 0.1651, 0.8186], ["La", 0.5541, 0.8082, 0.4918], ["O", 0.7958, 0.9613, 0.501], ["La", 0.7754, 0.9847, 0.7506], ["O", 0.7111, 0.0604, 0.2031], ["O", 0.5571, 0.0107, 0.4069], ["O", 0.9838, 0.8034, 0.3429], ["O", 0.1906, 0.6298, 0.3014], ["O", 0.7994, 0.7722, 0.7318], ["O", 0.7317, 0.1696, 0.4338], ["O", 0.5714, 0.9538, 0.6592], ["La", 0.9524, 0.1403, 0.5009], ["O", 0.0647, 0.9714, 0.4856], ["O", 0.6291, 0.9467, 0.9229], ["O", 0.2442, 0.5456, 0.7169], ["O", 0.1031, 0.4335, 0.1612], ["O", 0.7428, 0.3545, 0.9064], ["O", 0.1347, 0.7799, 0.6321], ["O", 0.4754, 0.1884, 0.9634], ["O", 0.394, 0.4816, 0.4955], ["O", 0.9889, 0.0505, 0.2823], ["La", 0.4984, 0.5176, 0.3207], ["La", 0.3649, 0.0735, 0.3188], ["O", 0.5768, 0.667, 0.1458], ["O", 0.6912, 0.8426, 0.3207], ["O", 0.4003, 0.4468, 0.1362], ["La", 0.2278, 0.9858, 0.6018], ["La", 0.4949, 0.8392, 0.8033], ["La", 0.2341, 0.4879, 0.9827], ["Ti", 0.7451, 0.621, 0.6937], ["La", 0.0425, 0.4936, 0.7139], ["O", 0.1025, 0.1155, 0.0179], ["O", 0.2007, 0.197, 0.3689], ["O", 0.8642, 0.0818, 0.9121], ["O", 0.4171, 0.7318, 0.6372], ["La", 0.8807, 0.7122, 0.9245], ["O", 0.1246, 0.4685, 0.4679], ["O", 0.256, 0.8996, 0.3871], ["Ti", 0.4076, 0.2747, 0.8417], ["La", 0.4654, 0.5207, 0.6858], ["O", 0.9555, 0.0226, 0.6851]]}, "structure_after_r2scan": {"lattice_angstrom": [[11.197, -0.188, -0.055], [-0.188, 11.85, 0.058], [-0.055, 0.058, 11.024]], "sites_fractional": [["La", 0.7361, 0.2627, 0.2627], ["O", 0.82, 0.8094, 0.1099], ["Ti", 0.436, 0.3114, 0.1863], ["La", 0.9354, 0.9763, 0.0627], ["O", 0.6125, 0.6285, 0.5385], ["La", 0.5834, 0.5177, 0.0325], ["La", 0.9595, 0.8171, 0.5517], ["La", 0.6248, 0.8783, 0.1363], ["O", 0.1262, 0.872, 0.1222], ["La", 0.6935, 0.2021, 0.9547], ["O", 0.426, 0.7191, 0.3912], ["O", 0.9577, 0.5347, 0.2646], ["La", 0.2728, 0.309, 0.5139], ["Ti", 0.7184, 0.0042, 0.379], ["O", 0.781, 0.5788, 0.07], ["O", 0.9421, 0.2792, 0.3461], ["O", 0.4422, 0.3026, 0.6733], ["La", 0.9288, 0.4525, 0.0398], ["O", 0.7137, 0.226, 0.7384], ["O", 0.4238, 0.4015, 0.9032], ["La", 0.8143, 0.6794, 0.2627], ["O", 0.311, 0.691, 0.9812], ["La", 0.8844, 0.4274, 0.4578], ["O", 0.1259, 0.2081, 0.6148], ["O", 0.0722, 0.3822, 0.896], ["Ti", 0.1127, 0.5125, 0.2956], ["Ti", 0.0976, 0.9013, 0.2961], ["O", 0.3615, 0.1097, 0.5393], ["La", 0.0862, 0.225, 0.1876], ["La", 0.2641, 0.6614, 0.5186], ["O", 0.9395, 0.8573, 0.8831], ["La", 0.1322, 0.7823, 0.8944], ["O", 0.7164, 0.4591, 0.3277], ["La", 0.3371, 0.7594, 0.1899], ["O", 0.4248, 0.9372, 0.118], ["O", 0.0522, 0.605, 0.9277], ["Ti", 0.7719, 0.3766, 0.7396], ["La", 0.2982, 0.0517, 0.9945], ["O", 0.2563, 0.1863, 0.8268], ["La", 0.5681, 0.1449, 0.59], ["O", 0.688, 0.4461, 0.6218], ["O", 0.8687, 0.2689, 0.0973], ["O", 0.3251, 0.2009, 0.1419], ["O", 0.4686, 0.2799, 0.3424], ["O", 0.5753, 0.6299, 0.8563], ["O", 0.5813, 0.305, 0.1125], ["O", 0.8356, 0.5556, 0.7646], ["O", 0.9192, 0.3547, 0.6717], ["O", 0.2849, 0.9224, 0.8315], ["O", 0.8707, 0.6224, 0.5162], ["La", 0.0328, 0.2016, 0.8199], ["La", 0.5613, 0.8191, 0.5227], ["O", 0.8231, 0.97, 0.5108], ["La", 0.7928, 0.9711, 0.7512], ["O", 0.7333, 0.0495, 0.2158], ["O", 0.5561, 0.0073, 0.4124], ["O", 0.9918, 0.7887, 0.3423], ["O", 0.2026, 0.6377, 0.298], ["O", 0.7653, 0.7664, 0.6767], ["O", 0.7356, 0.1599, 0.4432], ["O", 0.5811, 0.9654, 0.6777], ["La", 0.9829, 0.1205, 0.4788], ["O", 0.1019, 0.9519, 0.4779], ["O", 0.6576, 0.872, 0.9211], ["O", 0.2578, 0.52, 0.7439], ["O", 0.1387, 0.4255, 0.1595], ["O", 0.7423, 0.3884, 0.9063], ["O", 0.1042, 0.7226, 0.6685], ["O", 0.4872, 0.1552, 0.8935], ["O", 0.3781, 0.4981, 0.5038], ["O", 0.0154, 0.0329, 0.2642], ["La", 0.5231, 0.5422, 0.3598], ["La", 0.3611, 0.07, 0.3316], ["O", 0.5632, 0.679, 0.1688], ["O", 0.7014, 0.8436, 0.3465], ["O", 0.4101, 0.462, 0.1688], ["La", 0.2132, 0.0215, 0.6537], ["La", 0.4705, 0.8117, 0.8392], ["La", 0.2462, 0.4975, 0.9709], ["Ti", 0.7537, 0.6169, 0.6286], ["La", 0.0515, 0.5228, 0.7274], ["O", 0.0972, 0.1094, 0.0095], ["O", 0.1957, 0.1939, 0.3618], ["O", 0.8497, 0.0903, 0.9072], ["O", 0.4142, 0.7304, 0.6575], ["La", 0.7949, 0.7159, 0.9121], ["O", 0.1128, 0.4693, 0.4586], ["O", 0.2626, 0.8962, 0.3258], ["Ti", 0.3992, 0.2636, 0.8268], ["La", 0.4683, 0.5194, 0.7021], ["O", 0.996, 0.0269, 0.6916]]}, "run_times": ["r²SCAN and HSE06 on the channel's crystal in our DFT code (8 atoms): 8 s on 16 vCPUs (Intel Xeon).", "melt, quench and vibrations of the glass with PET-MAD, 6 runs (91 atoms): 893 to 1,368 s each on 4 vCPUs (AMD EPYC, Intel Xeon).", "r²SCAN relaxation of the glass in our DFT code, 6 runs (91 atoms): 183 to 804 s each on 16 vCPUs (AMD EPYC, Intel Xeon).", "levels of the glass in our DFT code, once with HSE06 and twice with dielectric-dependent PBE0, 6 runs (91 atoms): 216 to 385 s each on 16 vCPUs (AMD EPYC).", "melt and quench of the insulator on the channel with PET-MAD, 10 runs (271 atoms): 1,094 to 1,405 s each on 16 vCPUs (AMD EPYC).", "r²SCAN relaxation of the stack in our DFT code, 10 runs (367 atoms): 263 to 639 s each on 16 vCPUs (AMD EPYC, Intel Xeon)."]}